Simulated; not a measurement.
{"series": "dissociative adsorption, as the crystal changes (reaction: GeH₃C₄H₉(g) → GeH₂C₄H₉* + H*; face: (110); cover of the other sites: H; site: two bonded surface atoms)", "what_changes": "the crystal", "about": "These values are gathered from the members' own records, and the series may have further members that aren't given here. A pair of members is compared in the methods that have both. The methods disagree on it if two put it in opposite orders, each by more than any stated margin, and it's otherwise too close to tell if one is within that margin. Signs are counted likewise. A percentage is null where the mean size is within the margin. Agreement between methods doesn't show that they're right.", "quantities": [{"quantity": "the barrier from the lowest earlier minimum on the surface to the saddle, in eV", "methods_and_checks": ["Plane-wave PAW DFT on slabs in the DFT code, with no zero-point terms. A learned potential proposed the structures, r²SCAN+rVV10 converged them, and any other method is a single point on those. This sort of step missed our check against measurements. Against 3 measured activation energies of hydrides' and HCl's sticking on Si(001) and Ge(001), with zero-point terms added and the lowest of our mechanisms for each, r²SCAN+rVV10 was off by 0.33 eV on average (98% of their mean size), and too low in each. On the same structures the error was 0.26 eV (77%) in HSE06-D3(BJ), 0.21 eV (62%) in rev-vdW-DF2, 0.19 eV (57%) in RPBE. An apparent activation energy of sticking is only a rough measure of the saddle's energy from the gas. RPBE has no dispersion term, so can put a state that dispersion binds, as it does a large adsorbed molecule, far too high. The methods' agreement is therefore also counted without it. A value “on a cluster” is a hybrid's on the slab, corrected to the named method on a cluster that is cut from it, and so isn't independent of that hybrid's."], "members": [{"member": "Ge, at two bonded surface atoms (bare Ge and bare Ge)", "r²SCAN+rVV10": 0.69, "HSE06-D3(BJ)": 0.72, "rev-vdW-DF2": 0.78, "RPBE": 0.87, "ωB97M-V on a cluster": 0.83}, {"member": "Si, at two bonded surface atoms (bare Si and bare Si)", "note": "Its own record lists a doubt.", "r²SCAN+rVV10": 0.49, "CCSD(T) on a cluster": 0.71, "HSE06-D3(BJ)": 0.58, "rev-vdW-DF2": 0.43, "RPBE": 0.41, "ωB97M-V on a cluster": 0.8}], "agreement": {"margin": 0.03, "all methods but RPBE and ωB97M-V on a cluster and CCSD(T) on a cluster": {"on_each_member's_sign": {"agree": 2, "disagree": 0}, "on_each_pair's_order": {"agree": 1, "disagree": 0}}, "all methods": {"on_each_member's_sign": {"agree": 2, "disagree": 0}, "on_each_pair's_order": {"agree": 0, "disagree": 0, "too_close_to_tell": 1}}, "HSE06-D3(BJ) against r²SCAN+rVV10": {"on_each_member's_sign": {"agree": 2, "disagree": 0}, "on_each_pair's_order": {"agree": 1, "disagree": 0}, "mean_difference": 0.06, "mean_absolute_difference_as_percent_of_the_mean_size": 10.2, "mean_absolute_difference_in_changes_between_members_as_percent_of_their_mean_size": 30.0}, "rev-vdW-DF2 against r²SCAN+rVV10": {"on_each_member's_sign": {"agree": 2, "disagree": 0}, "on_each_pair's_order": {"agree": 1, "disagree": 0}, "mean_difference": 0.015, "mean_absolute_difference_as_percent_of_the_mean_size": 12.7, "mean_absolute_difference_in_changes_between_members_as_percent_of_their_mean_size": 75.0}, "RPBE against r²SCAN+rVV10": {"on_each_member's_sign": {"agree": 2, "disagree": 0}, "on_each_pair's_order": {"agree": 1, "disagree": 0}, "mean_difference": 0.05, "mean_absolute_difference_as_percent_of_the_mean_size": 22.0, "mean_absolute_difference_in_changes_between_members_as_percent_of_their_mean_size": 130.0}, "ωB97M-V on a cluster against r²SCAN+rVV10": {"on_each_member's_sign": {"agree": 2, "disagree": 0}, "on_each_pair's_order": {"agree": 0, "disagree": 0, "too_close_to_tell": 1}, "mean_difference": 0.225, "mean_absolute_difference_as_percent_of_the_mean_size": 38.1, "mean_absolute_difference_in_changes_between_members_as_percent_of_their_mean_size": 85.0}}}, {"quantity": "the largest rise on the whole way from the reactants to the products, any desorption included, in eV", "methods_and_checks": ["Plane-wave PAW DFT on slabs in the DFT code, with no zero-point terms. A learned potential proposed the structures, r²SCAN+rVV10 converged them, and any other method is a single point on those. This sort of step missed our check against measurements. Against 3 measured activation energies of hydrides' and HCl's sticking on Si(001) and Ge(001), with zero-point terms added and the lowest of our mechanisms for each, r²SCAN+rVV10 was off by 0.33 eV on average (98% of their mean size), and too low in each. On the same structures the error was 0.26 eV (77%) in HSE06-D3(BJ), 0.21 eV (62%) in rev-vdW-DF2, 0.19 eV (57%) in RPBE. An apparent activation energy of sticking is only a rough measure of the saddle's energy from the gas. RPBE has no dispersion term, so can put a state that dispersion binds, as it does a large adsorbed molecule, far too high. The methods' agreement is therefore also counted without it. A value “on a cluster” is a hybrid's on the slab, corrected to the named method on a cluster that is cut from it, and so isn't independent of that hybrid's."], "members": [{"member": "Ge, at two bonded surface atoms (bare Ge and bare Ge)", "r²SCAN+rVV10": 0.69, "HSE06-D3(BJ)": 0.72, "rev-vdW-DF2": 0.78, "RPBE": 1.12, "ωB97M-V on a cluster": 0.83}, {"member": "Si, at two bonded surface atoms (bare Si and bare Si)", "note": "Its own record lists a doubt.", "r²SCAN+rVV10": 0.49, "CCSD(T) on a cluster": 0.71, "HSE06-D3(BJ)": 0.58, "rev-vdW-DF2": 0.43, "RPBE": 0.61, "ωB97M-V on a cluster": 0.8}], "agreement": {"margin": 0.03, "all methods but RPBE and ωB97M-V on a cluster and CCSD(T) on a cluster": {"on_each_member's_sign": {"agree": 2, "disagree": 0}, "on_each_pair's_order": {"agree": 1, "disagree": 0}}, "all methods": {"on_each_member's_sign": {"agree": 2, "disagree": 0}, "on_each_pair's_order": {"agree": 0, "disagree": 0, "too_close_to_tell": 1}}, "HSE06-D3(BJ) against r²SCAN+rVV10": {"on_each_member's_sign": {"agree": 2, "disagree": 0}, "on_each_pair's_order": {"agree": 1, "disagree": 0}, "mean_difference": 0.06, "mean_absolute_difference_as_percent_of_the_mean_size": 10.2, "mean_absolute_difference_in_changes_between_members_as_percent_of_their_mean_size": 30.0}, "rev-vdW-DF2 against r²SCAN+rVV10": {"on_each_member's_sign": {"agree": 2, "disagree": 0}, "on_each_pair's_order": {"agree": 1, "disagree": 0}, "mean_difference": 0.015, "mean_absolute_difference_as_percent_of_the_mean_size": 12.7, "mean_absolute_difference_in_changes_between_members_as_percent_of_their_mean_size": 75.0}, "RPBE against r²SCAN+rVV10": {"on_each_member's_sign": {"agree": 2, "disagree": 0}, "on_each_pair's_order": {"agree": 1, "disagree": 0}, "mean_difference": 0.275, "mean_absolute_difference_as_percent_of_the_mean_size": 46.6, "mean_absolute_difference_in_changes_between_members_as_percent_of_their_mean_size": 155.0}, "ωB97M-V on a cluster against r²SCAN+rVV10": {"on_each_member's_sign": {"agree": 2, "disagree": 0}, "on_each_pair's_order": {"agree": 0, "disagree": 0, "too_close_to_tell": 1}, "mean_difference": 0.225, "mean_absolute_difference_as_percent_of_the_mean_size": 38.1, "mean_absolute_difference_in_changes_between_members_as_percent_of_their_mean_size": 85.0}}}, {"quantity": "the saddle's energy from the gas, in eV", "methods_and_checks": ["Plane-wave PAW DFT on slabs in the DFT code, with no zero-point terms. A learned potential proposed the structures, r²SCAN+rVV10 converged them, and any other method is a single point on those. This sort of step missed our check against measurements. Against 3 measured activation energies of hydrides' and HCl's sticking on Si(001) and Ge(001), with zero-point terms added and the lowest of our mechanisms for each, r²SCAN+rVV10 was off by 0.33 eV on average (98% of their mean size), and too low in each. On the same structures the error was 0.26 eV (77%) in HSE06-D3(BJ), 0.21 eV (62%) in rev-vdW-DF2, 0.19 eV (57%) in RPBE. An apparent activation energy of sticking is only a rough measure of the saddle's energy from the gas. RPBE has no dispersion term, so can put a state that dispersion binds, as it does a large adsorbed molecule, far too high. The methods' agreement is therefore also counted without it. A value “on a cluster” is a hybrid's on the slab, corrected to the named method on a cluster that is cut from it, and so isn't independent of that hybrid's."], "members": [{"member": "Ge, at two bonded surface atoms (bare Ge and bare Ge)", "r²SCAN+rVV10": 0.1, "HSE06-D3(BJ)": -0.04, "rev-vdW-DF2": 0.27, "RPBE": 1.12, "ωB97M-V on a cluster": 0.14}, {"member": "Si, at two bonded surface atoms (bare Si and bare Si)", "note": "Its own record lists a doubt.", "r²SCAN+rVV10": -0.2, "CCSD(T) on a cluster": 0.06, "HSE06-D3(BJ)": -0.23, "rev-vdW-DF2": -0.22, "RPBE": 0.61, "ωB97M-V on a cluster": 0.07}], "agreement": {"margin": 0.03, "all methods but RPBE and ωB97M-V on a cluster and CCSD(T) on a cluster": {"on_each_member's_sign": {"agree": 1, "disagree": 1}, "on_each_pair's_order": {"agree": 1, "disagree": 0}}, "all methods": {"on_each_member's_sign": {"agree": 0, "disagree": 2}, "on_each_pair's_order": {"agree": 1, "disagree": 0}}, "HSE06-D3(BJ) against r²SCAN+rVV10": {"on_each_member's_sign": {"agree": 1, "disagree": 1}, "on_each_pair's_order": {"agree": 1, "disagree": 0}, "mean_difference": -0.085, "mean_absolute_difference_as_percent_of_the_mean_size": 56.7, "mean_absolute_difference_in_changes_between_members_as_percent_of_their_mean_size": 36.7}, "rev-vdW-DF2 against r²SCAN+rVV10": {"on_each_member's_sign": {"agree": 2, "disagree": 0}, "on_each_pair's_order": {"agree": 1, "disagree": 0}, "mean_difference": 0.075, "mean_absolute_difference_as_percent_of_the_mean_size": 63.3, "mean_absolute_difference_in_changes_between_members_as_percent_of_their_mean_size": 63.3}, "RPBE against r²SCAN+rVV10": {"on_each_member's_sign": {"agree": 1, "disagree": 1}, "on_each_pair's_order": {"agree": 1, "disagree": 0}, "mean_difference": 0.915, "mean_absolute_difference_as_percent_of_the_mean_size": 610.0, "mean_absolute_difference_in_changes_between_members_as_percent_of_their_mean_size": 70.0}, "ωB97M-V on a cluster against r²SCAN+rVV10": {"on_each_member's_sign": {"agree": 1, "disagree": 1}, "on_each_pair's_order": {"agree": 1, "disagree": 0}, "mean_difference": 0.155, "mean_absolute_difference_as_percent_of_the_mean_size": 103.3, "mean_absolute_difference_in_changes_between_members_as_percent_of_their_mean_size": 76.7}}}, {"quantity": "the adsorption energy, in eV", "methods_and_checks": ["Plane-wave PAW DFT on slabs in the DFT code, with no zero-point terms. A learned potential proposed the structures, r²SCAN+rVV10 converged them, and any other method is a single point on those. This sort of step missed our check against measurements. Against 3 measured activation energies of hydrides' and HCl's sticking on Si(001) and Ge(001), with zero-point terms added and the lowest of our mechanisms for each, r²SCAN+rVV10 was off by 0.33 eV on average (98% of their mean size), and too low in each. On the same structures the error was 0.26 eV (77%) in HSE06-D3(BJ), 0.21 eV (62%) in rev-vdW-DF2, 0.19 eV (57%) in RPBE. An apparent activation energy of sticking is only a rough measure of the saddle's energy from the gas. RPBE has no dispersion term, so can put a state that dispersion binds, as it does a large adsorbed molecule, far too high. The methods' agreement is therefore also counted without it. A value “on a cluster” is a hybrid's on the slab, corrected to the named method on a cluster that is cut from it, and so isn't independent of that hybrid's."], "members": [{"member": "Ge, at two bonded surface atoms (bare Ge and bare Ge)", "r²SCAN+rVV10": -0.6, "HSE06-D3(BJ)": -0.76, "rev-vdW-DF2": -0.52, "RPBE": 0.25, "ωB97M-V on a cluster": -0.69}, {"member": "Si, at two bonded surface atoms (bare Si and bare Si)", "note": "Its own record lists a doubt.", "r²SCAN+rVV10": -0.68, "CCSD(T) on a cluster": -0.65, "HSE06-D3(BJ)": -0.81, "rev-vdW-DF2": -0.65, "RPBE": 0.2, "ωB97M-V on a cluster": -0.72}], "agreement": {"margin": 0.03, "all methods but RPBE and ωB97M-V on a cluster and CCSD(T) on a cluster": {"on_each_member's_sign": {"agree": 2, "disagree": 0}, "on_each_pair's_order": {"agree": 1, "disagree": 0}}, "all methods": {"on_each_member's_sign": {"agree": 0, "disagree": 2}, "on_each_pair's_order": {"agree": 0, "disagree": 0, "too_close_to_tell": 1}}, "HSE06-D3(BJ) against r²SCAN+rVV10": {"on_each_member's_sign": {"agree": 2, "disagree": 0}, "on_each_pair's_order": {"agree": 1, "disagree": 0}, "mean_difference": -0.145, "mean_absolute_difference_as_percent_of_the_mean_size": 22.7, "mean_absolute_difference_in_changes_between_members_as_percent_of_their_mean_size": 37.5}, "rev-vdW-DF2 against r²SCAN+rVV10": {"on_each_member's_sign": {"agree": 2, "disagree": 0}, "on_each_pair's_order": {"agree": 1, "disagree": 0}, "mean_difference": 0.055, "mean_absolute_difference_as_percent_of_the_mean_size": 8.6, "mean_absolute_difference_in_changes_between_members_as_percent_of_their_mean_size": 62.5}, "RPBE against r²SCAN+rVV10": {"on_each_member's_sign": {"agree": 0, "disagree": 2}, "on_each_pair's_order": {"agree": 1, "disagree": 0}, "mean_difference": 0.865, "mean_absolute_difference_as_percent_of_the_mean_size": 135.2, "mean_absolute_difference_in_changes_between_members_as_percent_of_their_mean_size": 37.5}, "ωB97M-V on a cluster against r²SCAN+rVV10": {"on_each_member's_sign": {"agree": 2, "disagree": 0}, "on_each_pair's_order": {"agree": 0, "disagree": 0, "too_close_to_tell": 1}, "mean_difference": -0.065, "mean_absolute_difference_as_percent_of_the_mean_size": 10.2, "mean_absolute_difference_in_changes_between_members_as_percent_of_their_mean_size": 62.5}}}, {"quantity": "the reaction energy, in eV", "methods_and_checks": ["Plane-wave PAW DFT on slabs in the DFT code, with no zero-point terms. A learned potential proposed the structures, r²SCAN+rVV10 converged them, and any other method is a single point on those. This sort of step missed our check against measurements. Against 3 measured activation energies of hydrides' and HCl's sticking on Si(001) and Ge(001), with zero-point terms added and the lowest of our mechanisms for each, r²SCAN+rVV10 was off by 0.33 eV on average (98% of their mean size), and too low in each. On the same structures the error was 0.26 eV (77%) in HSE06-D3(BJ), 0.21 eV (62%) in rev-vdW-DF2, 0.19 eV (57%) in RPBE. An apparent activation energy of sticking is only a rough measure of the saddle's energy from the gas. RPBE has no dispersion term, so can put a state that dispersion binds, as it does a large adsorbed molecule, far too high. The methods' agreement is therefore also counted without it. A value “on a cluster” is a hybrid's on the slab, corrected to the named method on a cluster that is cut from it, and so isn't independent of that hybrid's."], "members": [{"member": "Ge, at two bonded surface atoms (bare Ge and bare Ge)", "r²SCAN+rVV10": -1.97, "HSE06-D3(BJ)": -2.15, "rev-vdW-DF2": -1.56, "RPBE": -0.78}, {"member": "Si, at two bonded surface atoms (bare Si and bare Si)", "note": "Its own record lists a doubt.", "r²SCAN+rVV10": -2.69, "HSE06-D3(BJ)": -2.81, "rev-vdW-DF2": -2.47, "RPBE": -1.64}], "agreement": {"margin": 0.03, "all methods but RPBE": {"on_each_member's_sign": {"agree": 2, "disagree": 0}, "on_each_pair's_order": {"agree": 1, "disagree": 0}}, "all methods": {"on_each_member's_sign": {"agree": 2, "disagree": 0}, "on_each_pair's_order": {"agree": 1, "disagree": 0}}, "HSE06-D3(BJ) against r²SCAN+rVV10": {"on_each_member's_sign": {"agree": 2, "disagree": 0}, "on_each_pair's_order": {"agree": 1, "disagree": 0}, "mean_difference": -0.15, "mean_absolute_difference_as_percent_of_the_mean_size": 6.4, "mean_absolute_difference_in_changes_between_members_as_percent_of_their_mean_size": 8.3}, "rev-vdW-DF2 against r²SCAN+rVV10": {"on_each_member's_sign": {"agree": 2, "disagree": 0}, "on_each_pair's_order": {"agree": 1, "disagree": 0}, "mean_difference": 0.315, "mean_absolute_difference_as_percent_of_the_mean_size": 13.5, "mean_absolute_difference_in_changes_between_members_as_percent_of_their_mean_size": 26.4}, "RPBE against r²SCAN+rVV10": {"on_each_member's_sign": {"agree": 2, "disagree": 0}, "on_each_pair's_order": {"agree": 1, "disagree": 0}, "mean_difference": 1.12, "mean_absolute_difference_as_percent_of_the_mean_size": 48.1, "mean_absolute_difference_in_changes_between_members_as_percent_of_their_mean_size": 19.4}}}]}